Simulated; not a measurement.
{"material": "amorphous W₇₅Al₁₈Ta₇", "nominal_atomic_percent": {"Al": 18.0, "Ta": 7.0, "W": 75.0}, "how_its_cells_were_made": "The learned potential PET-MAD-S 1.6 cooled 6 melts of about 100 atoms (starting temperature 3100 to 3600 K) at 38 to 120 K/ps, with its pressure corrected to DFT's, to 45% of their starting temperature, and then to 300 K in a few ps. VASP, in r²SCAN at one k-point, without spin, then relaxed each glass's atoms and volume at 0 K. So fast a quench leaves more disorder than a real glass has, and the composition may really crystallise or unmix.", "cell": "Number 4 of 6. One cell's values scatter about the glass's.", "atoms_in_the_cell": {"Al": 19, "Ta": 7, "W": 77}, "structure": {"method": "A learned potential's quench, relaxed in r²SCAN by VASP.", "cubic_cell_side_angstrom": 11.851, "positions_angstrom": {"Al": [[6.27, 8.06, 6.96], [6.28, 11.32, 4.61], [6.66, 3.14, 2.66], [7.72, 3.72, 0.08], [3.55, 6.78, 3.58], [4.64, 10.81, 2.73], [5.31, 1.35, 6.02], [5.85, 10.38, 0.16], [10.05, 11.1, 5.91], [5.98, 3.43, 9.91], [1.89, 2.96, 8.36], [3.64, 5.45, 0.85], [8.8, 11.37, 3.41], [7.21, 7.92, 0.31], [11.8, 6.23, 6.58], [10.26, 3.89, 11.02], [0.92, 4.9, 2.53], [9.16, 1.87, 2.14], [10.17, 0.34, 8.31]], "Ta": [[1.87, 10.29, 7.41], [8.26, 4.44, 4.57], [10.24, 1.22, 11.21], [0.97, 0.38, 9.3], [11.15, 9.78, 8.62], [2.03, 7.48, 1.12], [7.06, 9.44, 2.64]], "W": [[1.43, 0.24, 0.04], [4.36, 1.64, 3.39], [0.13, 5.17, 9.14], [8.48, 7.01, 2.79], [1.49, 2.51, 3.78], [11.12, 6.91, 1.69], [2.5, 2.86, 1.13], [11.18, 8.68, 6.14], [3.19, 10.02, 0.7], [6.99, 5.47, 7.1], [9.92, 7.01, 8.54], [5.79, 0.92, 8.72], [3.25, 0.81, 7.57], [0.31, 3.69, 6.4], [5.06, 3.17, 0.6], [3.74, 8.33, 8.18], [9.81, 4.62, 1.85], [0.67, 1.01, 6.57], [1.85, 5.27, 4.92], [9.7, 4.61, 7.06], [4.56, 3.45, 7.75], [1.76, 9.36, 10.39], [11.73, 2.44, 1.48], [8.24, 11.41, 9.88], [7.16, 7.4, 9.45], [3.23, 4.24, 10.33], [3.76, 10.96, 9.88], [7.94, 9.33, 5.17], [5.84, 5.77, 11.26], [8.99, 8.96, 10.37], [8.86, 7.04, 5.86], [10.23, 9.0, 3.69], [9.25, 6.26, 11.58], [10.68, 5.98, 4.27], [6.4, 6.73, 4.46], [2.49, 6.68, 10.27], [4.13, 0.6, 0.74], [6.37, 5.62, 1.99], [11.05, 10.53, 11.13], [9.63, 8.94, 1.11], [4.95, 10.58, 6.96], [0.56, 9.51, 1.51], [0.8, 7.56, 3.81], [0.61, 10.48, 4.49], [2.3, 7.99, 5.9], [4.93, 7.98, 1.68], [8.48, 2.26, 9.3], [0.87, 2.73, 10.77], [7.65, 0.09, 7.07], [2.71, 9.28, 3.33], [3.86, 4.15, 3.24], [3.2, 11.56, 5.06], [0.7, 5.14, 11.8], [8.45, 11.15, 0.66], [3.57, 1.72, 10.19], [6.62, 0.57, 2.09], [8.6, 9.4, 7.66], [11.17, 0.88, 4.06], [6.52, 1.14, 11.25], [6.25, 9.9, 9.16], [2.37, 5.53, 7.63], [0.91, 7.76, 8.33], [1.99, 0.15, 2.56], [5.65, 3.82, 5.08], [10.96, 11.6, 1.75], [9.62, 2.01, 6.36], [2.99, 2.95, 5.86], [4.85, 8.88, 4.82], [4.41, 6.06, 6.05], [10.77, 3.42, 4.13], [7.74, 1.75, 4.59], [4.97, 6.0, 8.74], [7.21, 2.91, 7.16], [11.54, 7.74, 10.89], [11.08, 2.67, 8.68], [8.15, 4.94, 9.41], [4.56, 8.22, 10.88]]}}, "density": {"method": "The volume that VASP's r²SCAN gave after the learned potential's quench.", "known_error": "Against 31 measured amorphous metals it was 3% high on average, and its root-mean-square error in a change was 9%.", "g_per_cm3": 15.9}, "resistivity": {"method": "Calculated by the Kubo–Greenwood formula, in r²SCAN without spin, by our plane-wave PAW DFT code, at 500 eV on a shifted 3×3×3 mesh. The formula's delta function is broadened to a half-width of 0.1 eV at 1/e of its height. The conductivity is averaged over the axes. The structure is VASP's relaxed one, with no thermal motion, so the temperature enters only by the Fermi function. Spin–orbit coupling, localisation beyond the cell, and a real sample's impurities, voids and surfaces are left out.", "known_error": "It narrowly missed our bar on 93 measured amorphous metals with under 40% of Mn, Fe and Co. It was about 10% low on average, and the root-mean-square error of the logarithm was 26% (32% among films), against 53% for one constant. By a split made afterwards, the 71 that are based on transition metals give 21% against 28%, with 83% of clearly different pairs in the right order, where our bar is 85%. All ten that measure over 300 µΩ cm came out at 0.4 to 0.7 of that. Only one of the 93 held nitrogen, and none was a boride or phosphide of an early transition metal.", "cautions": ["Some of these results are doubtful; see the notes after them."], "at_300_k_microohm_cm": 172.0, "at_other_broadenings_microohm_cm": {"0.05 eV": 184.0, "0.2 eV": 162.0, "0.4 eV": 151.0}, "notes_on_the_results": {"cautions": ["In this cell, Bragg reflections are stronger than in most of our glasses, and such partial order can lower the resistivity.", "In this cell, the program found no broadening at which the conductivity is level at 300 K.", "Among the checked alloys that were calculated at 100 to 200 µΩ cm, one constant did as well as this method (22%), so a small difference from another such alloy may not be real."]}}, "density_of_states": {"method": "Our sums over the same levels, in r²SCAN without spin, by our plane-wave PAW DFT code, each broadened by exp(−x²/s²) with s = 0.15 eV, and counting both spins.", "known_error": "It wasn't checked against measurements. A measured Sommerfeld coefficient is larger than the bare one, by the electrons' coupling to vibrations and spins.", "at_the_fermi_level_per_ev_and_atom": 0.55}, "run_times": ["r²SCAN ground state and Kubo–Greenwood sums in our DFT code (103 atoms): 290 s on 16 vCPUs (AMD EPYC)."]}